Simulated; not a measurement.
{"material": "amorphous Ta₅₀Zr₃₀Te₂₀ oxide", "family": "optical oxide films and glasses", "design": {"base": "Ta", "second": "Zr", "second_percent": 30, "third": "Te", "third_percent": 20, "fourth": null, "fourth_percent": 0}, "nominal_atomic_percent": {"O": 69.23, "Ta": 15.38, "Te": 6.15, "Zr": 9.23}, "method": "One cell of this glass, which learned potentials quenched from the melt and DFT then relaxed. One cell's values scatter about the glass's. Springs kept the hot anions from pairing. So fast a quench leaves more disorder than a real glass has, and the composition may really crystallise or unmix. VASP then calculated the cells in r²SCAN+rVV10 at one k-point, without spin. A cell counts as relaxed if no force is over 0.15 eV/Å. A learned potential proposes how the ions follow a strain or a field, and directions in which it slides are pinned. That can leave one cell's modulus a fifth too high. The moduli are Voigt's averages, an upper bound. Neighbours are counted within 1.32 times the cation's usual distance to its three nearest anions, and their means are over the cations. The mean bond length averages each kind of bond's median. The formation energy is from the elements' crystals and molecules, whose runs had their own cutoff and k-meshes, with no correction. The electrons' responses are plain r²SCAN's. The spectrum is of independent electrons on a finer mesh, with the empty bands raised by HSE06's shift. Tauc's line is fitted where α is 30,000 to 200,000 per cm, and no gap is given where it ends well below the cells' lowest transitions. The index is at 633 nm, from ε∞ in a finite field, with that spectrum's dispersion.", "check_against_measurements": {"summary": "Against measurements on dense films and bulk glasses of oxides and oxynitrides, this method's mean error, and its root-mean-square error in a change, were: density 1% low and 5% (45 cases); Young's modulus 18% low and 21% (29 cases); index 1% high and 3% (34 cases); dielectric constant κ 3% low and 37% (76 cases); Tauc gap 13% low and 23% (31 cases, and 1 with no value). Over amorphous materials of all sorts, they were 1% high and 2% for 50 bond lengths, and 1% high and 13% for 53 coordination numbers. No formation energy or thermal conductivity was compared.", "properties": {"density": {"bar": "met", "least_change_taken_as_resolved": "12%"}, "Young's modulus": {"bar": "missed, with an error in a change of 21% (23% among films), against a bar of 11% and 64% for predicting no change", "least_change_taken_as_resolved": "26%"}, "refractive index": {"bar": "missed, with an error in a change of 4.1% among films, against a bar of 3.5% and 19% for predicting no change", "least_change_taken_as_resolved": "7%"}, "dielectric constant κ": {"bar": "missed, with an error in a change of 37% (45% among films), against a bar of 15% and 90% for predicting no change", "least_change_taken_as_resolved": "57%"}, "Tauc gap": {"bar": "missed, with an error in a change of 23%, against a bar of 9% and 39% for predicting no change", "least_change_taken_as_resolved": "26%"}, "mean bond length": {"bar": "missed, with an error in a change of 2.7% among films, against a bar of 2% and 22% for predicting no change", "least_change_taken_as_resolved": "4%"}, "mean coordination number": {"bar": "missed, with an error in a change of 13% (15% among films), against a bar of 10% and 69% for predicting no change", "least_change_taken_as_resolved": "17%"}}}, "known_limit": "In the comparison with measurements, five of nine films with much La or Zr had a calculated κ of 1.6 to 1.8 times the measured one, though two of LaLuO₃ had a third too little. So a rise in κ that comes from adding either may not be real.", "atoms_in_the_cell": {"O": 72, "Ta": 16, "Te": 7, "Zr": 9}, "density_g_per_cm3": 6.56, "youngs_modulus_gpa": 86.873, "mean_coordination": 5.625, "mean_bond_length_angstrom": 2.004, "formation_energy_ev_per_atom": -2.806, "static_dielectric_constant": 19.645, "refractive_index": 2.127, "tauc_gap_ev": 4.346, "bulk_modulus_gpa": 76.613, "shear_modulus_gpa": 33.132, "electronic_dielectric_constant": 4.328, "hse06_gap_between_levels_at_gamma_ev": 4.295, "failures": [], "structure_from_the_learned_potential": {"cubic_cell_side_angstrom": 11.383, "positions_angstrom": {"O": [[3.945, 8.336, 3.341], [1.38, 0.182, 5.492], [4.776, 1.285, 4.711], [4.274, 5.955, 1.867], [10.458, 4.438, 10.42], [0.887, 0.739, 10.699], [10.6, 8.656, 2.492], [4.523, 8.891, 5.841], [4.171, 10.18, 9.008], [1.87, 6.766, 6.841], [2.954, 4.274, 11.269], [0.811, 11.237, 8.22], [7.272, 0.65, 8.906], [10.117, 1.409, 5.984], [10.656, 10.562, 4.326], [5.391, 2.451, 9.684], [6.836, 5.691, 8.079], [0.438, 7.234, 4.243], [1.133, 5.286, 1.626], [1.95, 9.691, 3.787], [5.167, 5.952, 5.848], [6.421, 9.256, 9.727], [8.67, 3.652, 7.785], [2.042, 8.596, 8.865], [5.724, 11.014, 7.323], [9.347, 3.652, 4.092], [7.828, 2.676, 11.048], [3.127, 6.967, 10.651], [4.307, 1.78, 7.42], [5.896, 0.251, 10.856], [8.924, 7.558, 4.406], [3.856, 5.256, 8.281], [8.811, 8.751, 10.074], [9.651, 11.158, 7.985], [1.139, 5.802, 9.298], [2.498, 1.404, 3.466], [6.379, 5.594, 3.311], [2.748, 6.165, 4.484], [9.992, 3.274, 1.368], [11.379, 9.806, 10.288], [1.332, 4.18, 6.839], [4.175, 10.986, 2.435], [3.975, 3.795, 5.611], [9.234, 0.084, 10.729], [7.009, 8.327, 7.453], [10.799, 7.266, 0.143], [2.904, 9.68, 0.006], [1.896, 7.708, 1.636], [4.96, 8.916, 1.143], [4.506, 7.728, 8.518], [7.313, 7.651, 1.948], [9.138, 6.654, 8.475], [7.691, 1.932, 5.818], [7.487, 10.173, 0.936], [10.86, 8.953, 6.318], [4.253, 3.432, 3.059], [8.097, 4.883, 1.716], [1.449, 3.073, 9.391], [7.808, 5.33, 5.595], [7.926, 5.714, 10.801], [4.019, 1.885, 0.797], [1.266, 2.712, 1.375], [6.223, 1.63, 2.018], [3.27, 0.885, 9.759], [10.516, 5.598, 6.185], [0.873, 4.215, 4.145], [10.344, 5.683, 2.664], [11.157, 1.767, 3.376], [10.266, 2.059, 8.949], [5.702, 4.112, 0.5], [5.835, 7.042, 10.836], [1.48, 10.891, 1.856]], "Ta": [[10.747, 0.384, 9.61], [8.825, 5.357, 7.124], [1.012, 0.255, 3.584], [7.521, 10.692, 10.451], [5.391, 9.17, 7.475], [2.612, 6.796, 8.548], [0.064, 7.098, 1.944], [8.895, 4.159, 0.062], [10.474, 8.557, 4.483], [4.465, 1.578, 2.768], [0.982, 5.444, 5.567], [2.951, 9.62, 2.009], [0.086, 3.601, 2.465], [2.783, 5.844, 0.769], [5.921, 2.338, 0.147], [5.044, 0.726, 8.843]], "Te": [[6.462, 9.274, 2.253], [5.333, 4.704, 7.235], [10.615, 8.129, 9.817], [0.146, 4.198, 8.754], [3.355, 2.002, 5.768], [9.029, 1.821, 4.418], [2.884, 8.238, 4.908]], "Zr": [[6.393, 5.9, 1.101], [4.486, 8.577, 10.5], [11.115, 10.941, 6.458], [2.314, 2.309, 11.065], [7.319, 7.255, 9.341], [2.107, 10.52, 9.672], [8.601, 1.601, 7.634], [8.422, 5.613, 3.688], [4.505, 5.178, 3.996]]}}, "structure_relaxed_by_dft": {"cubic_cell_side_angstrom": 11.34, "positions_angstrom": {"O": [[3.891, 8.377, 3.347], [1.419, 0.087, 5.444], [4.714, 1.3, 4.735], [4.269, 5.98, 1.878], [10.446, 4.418, 10.417], [0.882, 0.73, 10.657], [10.516, 8.627, 2.448], [4.529, 8.796, 5.815], [4.172, 10.146, 8.942], [1.868, 6.737, 6.818], [2.959, 4.247, 11.256], [0.827, 11.238, 8.165], [7.251, 0.626, 8.876], [10.097, 1.392, 5.95], [10.563, 10.545, 4.303], [5.381, 2.452, 9.632], [6.827, 5.671, 8.044], [0.407, 7.168, 4.166], [1.136, 5.275, 1.639], [1.799, 9.595, 3.665], [5.179, 5.913, 5.86], [6.399, 9.228, 9.661], [8.582, 3.619, 7.798], [2.076, 8.56, 8.831], [5.709, 10.994, 7.255], [9.391, 3.63, 4.062], [7.79, 2.642, 11.002], [3.146, 6.927, 10.592], [4.238, 1.797, 7.396], [5.863, 0.245, 10.815], [8.876, 7.524, 4.398], [3.867, 5.218, 8.252], [8.799, 8.724, 10.032], [9.618, 11.08, 7.963], [1.147, 5.772, 9.28], [2.467, 1.434, 3.457], [6.362, 5.551, 3.311], [2.762, 6.247, 4.493], [9.915, 3.182, 1.384], [0.004, 9.768, 10.215], [1.309, 4.146, 6.838], [4.152, 10.969, 2.456], [3.935, 3.804, 5.615], [9.207, 0.092, 10.726], [7.039, 8.293, 7.417], [10.767, 7.242, 0.101], [2.895, 9.641, 11.321], [1.887, 7.684, 1.587], [4.935, 8.904, 1.15], [4.527, 7.685, 8.477], [7.255, 7.633, 1.976], [9.143, 6.61, 8.482], [7.695, 1.949, 5.756], [7.444, 10.119, 0.954], [10.857, 8.892, 6.267], [4.211, 3.452, 3.058], [8.062, 4.852, 1.723], [1.423, 3.055, 9.372], [7.777, 5.246, 5.571], [7.898, 5.689, 10.77], [3.999, 1.875, 0.816], [1.211, 2.722, 1.374], [6.205, 1.643, 2.028], [3.271, 0.88, 9.742], [10.471, 5.568, 6.165], [0.926, 4.209, 4.131], [10.303, 5.614, 2.598], [11.091, 1.761, 3.406], [10.205, 2.058, 8.906], [5.664, 4.104, 0.491], [5.827, 7.039, 10.806], [1.509, 10.933, 1.792]], "Ta": [[10.696, 0.389, 9.577], [8.764, 5.317, 7.129], [1.009, 0.244, 3.549], [7.507, 10.648, 10.425], [5.413, 9.134, 7.434], [2.641, 6.76, 8.526], [0.062, 7.074, 1.917], [8.863, 4.115, 0.08], [10.424, 8.529, 4.429], [4.446, 1.592, 2.787], [0.965, 5.426, 5.573], [2.934, 9.605, 1.971], [0.041, 3.622, 2.487], [2.78, 5.832, 0.778], [5.891, 2.323, 0.152], [5.025, 0.732, 8.797]], "Te": [[6.42, 9.254, 2.28], [5.335, 4.648, 7.222], [10.591, 8.095, 9.738], [0.139, 4.19, 8.742], [3.284, 2.027, 5.761], [9.042, 1.794, 4.355], [2.836, 8.253, 4.911]], "Zr": [[6.372, 5.883, 1.096], [4.481, 8.559, 10.451], [11.087, 10.881, 6.43], [2.287, 2.3, 11.052], [7.313, 7.231, 9.322], [2.101, 10.497, 9.604], [8.554, 1.58, 7.568], [8.391, 5.572, 3.684], [4.499, 5.182, 4.005]]}}, "run_times": ["melt and quench on the learned potential PET-MAD-S 1.6 (with VASP's single points, to correct its pressure), 6 runs (97 to 104 atoms): 6,930 to 9,003 s each on 4 vCPUs (AMD EPYC).", "r²SCAN+rVV10 relaxation in VASP, 6 runs (97 to 104 atoms): 406 to 1,318 s each on 16 vCPUs (AMD EPYC, Intel Xeon).", "r²SCAN response to a field in VASP, 4 runs (101 to 104 atoms): 1,719 to 2,826 s each on 16 vCPUs (AMD EPYC).", "r²SCAN+rVV10 force constants in VASP, 4 runs (101 to 104 atoms): 612 to 1,186 s each on 16 vCPUs (AMD EPYC, Intel Xeon).", "r²SCAN+rVV10 elastic constants in VASP, 6 runs (97 to 104 atoms): 923 to 1,728 s each on 16 vCPUs (AMD EPYC, Intel Xeon).", "HSE06 levels in VASP, 4 runs (101 to 104 atoms): 278 to 330 s each on 16 vCPUs (AMD EPYC).", "r²SCAN optical spectrum in VASP, 4 runs (101 to 104 atoms): 677 to 971 s each on 16 vCPUs (AMD EPYC, Intel Xeon).", "r²SCAN response to a field in VASP (again, by damped steps, as the Born charges had missed their sum rule) (104 atoms): 8,076 s on 16 vCPUs (AMD EPYC)."]}